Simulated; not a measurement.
{"formula": "BaZn2GaAl", "space_group": "I-4m2", "property": "orbital make-up of the electronic states", "method": {"name": "r²SCAN, with Löwdin's projections of the states", "program": "our DFT code", "known_error": "In our tests on 61 crystals, our DFT code and VASP agreed within 0.05 eV on a centre and 1 point on a share nine times in ten, but another choice of orbitals often changes a share by 10 to 60% of itself, and typically moves a centre by 0.1 eV, or by 0.3 for an early metal's d and 0.7 for a metal's p."}, "notes": ["Our DFT code projects the states on free atoms' orbitals, made orthogonal by Löwdin's method, and our own script averages over energy, so counts and shares are approximate.", "A shell's centre is the mean energy of the middle 80% of its filled states, over all its element's atoms, and its marks are the means around their 10% and 90% points. Its count includes its share of the bonds, so a formally empty shell has one too.", "In our tests against measurement (in arXiv:1505.05245 and arXiv:2007.11150), r²SCAN put the d states of Zn and Cd 1.6 to 3.2 eV too high.", "Energies are from the Fermi level, and states are counted down to −17 eV. A shell may have gaps between its marks, so its centre is a mean and needn't be a level. Weight in a distant band can pull a mark far out, and the centre too.", "Densities of states are of both spins, and are converged to about 5%, except beside narrow peaks and in dips. Those at the Fermi level are averaged over about 0.1 eV, so beside a steep edge they take in its tail.", "The rest of the states lies in shells that aren't named, such as most elements' outer s, or in no orbital, as between the atoms. Most metals' empty p shells aren't projected on, so their neighbours' counts and shares take in part of that weight.", "The empty d shell of Ba is projected on for the shares, and not for the counts.", "The d shell of Ba is wide enough to take in part of the neighbours' states, so its weight at the Fermi level can be too high.", "These states are calculated without spin–orbit coupling, which would split Ba 5p."], "values": {"filled_shells": {"Ba 5p": {"electrons_per_atom": 6.0, "centre_eV": -13.28, "lower_mark_eV": -13.5, "upper_mark_eV": -12.4}, "Zn 3d": {"electrons_per_atom": 10.0, "centre_eV": -7.32, "lower_mark_eV": -7.6, "upper_mark_eV": -7.1}, "Ga 4s": {"electrons_per_atom": 1.5, "centre_eV": -5.87, "lower_mark_eV": -8.5, "upper_mark_eV": -2.1}, "Ga 4p": {"electrons_per_atom": 2.9, "centre_eV": -2.52, "lower_mark_eV": -6.9, "upper_mark_eV": -0.4}, "Al 3p": {"electrons_per_atom": 2.7, "centre_eV": -2.6, "lower_mark_eV": -7.7, "upper_mark_eV": -0.4}}, "states_at_the_fermi_level_per_eV_per_atom": 0.4, "mean_states_per_eV_per_atom_in_ranges_from_the_fermi_level": {"−1.5 to 0 eV": 0.51, "−0.3 to 0 eV": 0.45, "0 to 0.3 eV": 0.4, "0 to 1.5 eV": 0.28}, "shares_at_the_fermi_level_percent": {"Ba 5d": 31, "Al 3p": 22, "Ga 4p": 22, "Ga 4s": 3, "Zn 3d": 1, "the rest": 22}, "states_at_the_fermi_level_per_eV_per_atom_of_its_element": {"Ba 5d": 0.62, "Zn 3d": 0.012, "Ga 4s": 0.051, "Ga 4p": 0.43, "Al 3p": 0.44}}, "structure": {"cell": {"a": 4.389, "c": 11.448}, "sites": [["Ba", "2a", 0, 0, 0], ["Zn", "4e", 0, 0, 0.3803], ["Ga", "2c", 0, 0.5, 0.25], ["Al", "2d", 0, 0.5, 0.75]], "relaxed_in": "r²SCAN", "starting_structure": "a calculated one from the Alexandria database"}, "ground_state": {"method": "r²SCAN", "program": "our DFT code", "energy_above_hull_meV_per_atom": 51, "magnetic_order": "none"}, "notes_on_the_results": {"notes": ["Within 1.5 eV of the Fermi level the density of states, per eV and atom and averaged over about 0.1 eV, is highest (0.66) at −1.20 eV. It stays above half of that from −1.83 to +0.42 eV, which reaches beyond those 1.5 eV. Within 1.5 eV of the Fermi level it is lowest (0.12) at +1.30 eV."]}, "run_times": {"this_property": ["Our DFT code, r²SCAN single point with density of states, 2 runs (5 atoms, 9×9×9 k-mesh, 16×16×16 k-mesh for the density of states): 41 to 58 s each on 4 vCPUs (AMD EPYC).", "Of these, the runs added for the analysis of the shells (methods run: r²SCAN) used 2.7 vCPU-minutes.", "Of these, the runs added for the analysis of the Fermi level (methods run: r²SCAN) used 3.9 vCPU-minutes.", "A calculation may also rest on runs that weren't added for it."]}}